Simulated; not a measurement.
{"material": "amorphous Ta₀.₇Mg₀.₃O₂.₀₅ on monolayer WSe₂", "family": "amorphous insulators on monolayer channels", "design": {"channel": "WSe2", "host": "Ta", "guest": "Mg", "share": 0.3, "nitrogen": 0}, "what": "one periodic stack of amorphous Ta₀.₇Mg₀.₃O₂.₀₅ and monolayer WSe₂, with two interfaces", "formula": "Mg12Ta28W12H8O86Se24", "method": "A stack is periodic, with one perfect trigonal prismatic sheet of 12 formula units between the two faces of a film of the insulator. The film was melted and quenched alone by the learned potential PET-MAD, with every mass set to 25 u, and four hydrogens on each face, which extra anions balance (two H₂O in an oxide). Restraints kept it within 21 Å, the anions apart, and each hydrogen on an anion near its face. That potential, with D3's dispersion, laid the sheet on the film and set the stack's height. Then r²SCAN+rVV10 relaxed its atoms for up to about eight steps at Γ, and r²SCAN at one other k-point lined up the sheet and the film's middle by the potentials at their atoms. The insulator's edges are medians over 6 cells of the glass alone, which PET-MAD quenched and r²SCAN relaxed. They are from PBE0 with 1/ε∞ of exact exchange, in one snapshot of PET-MAD's zero-point and 300 K vibrations. The sheet is cut from the 2H crystal, as r²SCAN+rVV10 relaxes that. Its edges are the free sheet's in HSE06, each moved as spin–orbit coupling moves r²SCAN's. The code is our DFT code, but for the crystal, the spin–orbit shifts and the glass's ε∞, which are VASP's.", "check_against_measurements": {"summary": "This method failed its check, against 20 barriers for holes by photoemission on MoS₂ and WS₂ of one or more layers. A change of insulator was 1.31 eV off (root mean square), where 0.5 was allowed and predicting no change gives 1.28. The values were 1.0 eV off, and the worst, one each of TiO₂ and ZnO, 2.5 eV. Three changes of channel on silica were 0.95 eV off, against 0.57. Six conduction edges by internal photoemission were from 0.4 eV too low to 1.4 eV too high. These figures are from before hydrogen was tethered to the anions in the melt. The channel's gap, which the barrier for electrons subtracts, is unchecked, as are the density, the permittivity and the bonds.", "properties": {}}, "caveats": ["The barriers rest on the dipoles of the film's faces, which the potential and the assumed amount of hydrogen set, and the standard errors leave that out. The potential feels no long-range field, and nothing keeps a film unpolarised. So a stack's barriers are for the film's middle, between faces whose own can differ by 2 eV. An insulator that is grown on a sheet may meet it quite differently, and its screening of the sheet's gap isn't included.", "A stack has a gap if r²SCAN gives it over 0.3 eV at its one k-point. The others are averaged in, and the mean is unsound if they are the majority.", "By our own rule, a cell is partly crystallised if its cations' strongest Bragg peak is over half a perfect crystal's. Glassy ones have 0.15 to 0.4 of it, and some lie between.", "The hybrid's gaps of these glasses can miss those of real films by about 2 eV either way. Silica's is 9.9 eV against a measured 8.9 (Afanas'ev and Stesmans, 2000).", "The quick quench leaves defects in some films, such as molecules of water, or silicon with under four anions."], "this_stack": {"electron_barrier_ev": 0.511, "hole_barrier_ev": 3.69, "r2scan_gap_at_one_k_point_ev": 1.688}, "mean_of_all_stacks": {"electron_barrier_ev": 0.788, "hole_barrier_ev": 3.415, "percent_with_a_gap": 100.0}, "partly_crystallised": false, "strongest_bragg_peak_of_the_cations": 0.255, "closest_pair_across_without_hydrogen": {"atoms": "Se–O", "angstrom": 2.95}, "hydrogens_on_no_anion": 0, "oxygens_with_two_or_more_hydrogens": 1, "quench_ps": 14.1, "structure_from_learned_potential": {"lattice_angstrom": [[11.424, 0.0, 0.0], [-5.712, 9.894, 0.0], [0.0, 0.0, 25.791]], "sites_fractional": [["W", 0.1823, 0.6792, 0.0607], ["Se", 0.8475, 0.3443, 0.9961], ["Se", 0.8484, 0.3452, 0.1248], ["W", 0.3495, 0.012, 0.061], ["Se", 0.0157, 0.6778, 0.996], ["Se", 0.0146, 0.6782, 0.1248], ["W", 0.1811, 0.1782, 0.0597], ["Se", 0.8478, 0.8443, 0.9958], ["Se", 0.8487, 0.8447, 0.1246], ["W", 0.3489, 0.5116, 0.0605], ["Se", 0.0142, 0.1781, 0.9954], ["Se", 0.0146, 0.1782, 0.1242], ["W", 0.5149, 0.8454, 0.0611], ["Se", 0.1824, 0.5122, 0.9965], ["Se", 0.1812, 0.511, 0.1246], ["W", 0.5151, 0.3447, 0.0601], ["Se", 0.1822, 0.0109, 0.9958], ["Se", 0.181, 0.0118, 0.1238], ["W", 0.6812, 0.6778, 0.0604], ["Se", 0.3484, 0.3453, 0.9955], ["Se", 0.3476, 0.3435, 0.1239], ["W", 0.848, 0.0113, 0.0603], ["Se", 0.5145, 0.6789, 0.996], ["Se", 0.515, 0.6779, 0.1252], ["W", 0.681, 0.1783, 0.0608], ["Se", 0.3494, 0.8464, 0.9972], ["Se", 0.348, 0.8448, 0.1258], ["W", 0.8479, 0.5115, 0.0603], ["Se", 0.5151, 0.1777, 0.9959], ["Se", 0.5151, 0.1792, 0.1254], ["W", 0.0144, 0.8439, 0.06], ["Se", 0.6819, 0.5117, 0.9957], ["Se", 0.6811, 0.5112, 0.1249], ["W", 0.0143, 0.3446, 0.0601], ["Se", 0.6809, 0.0115, 0.9962], ["Se", 0.6823, 0.0121, 0.1251], ["O", 0.0029, 0.3353, 0.5247], ["Ta", 0.4018, 0.1179, 0.6167], ["O", 0.9088, 0.4511, 0.4711], ["O", 0.778, 0.2574, 0.5897], ["O", 0.6874, 0.566, 0.4648], ["O", 0.4942, 0.7274, 0.2868], ["Ta", 0.0608, 0.6944, 0.757], ["O", 0.5332, 0.6286, 0.503], ["Ta", 0.0629, 0.2184, 0.5581], ["Ta", 0.4326, 0.2791, 0.3809], ["O", 0.5437, 0.5479, 0.5899], ["O", 0.5524, 0.0831, 0.621], ["Ta", 0.5497, 0.4019, 0.6981], ["O", 0.4073, 0.6389, 0.3992], ["Mg", 0.7402, 0.4385, 0.4383], ["O", 0.5697, 0.0124, 0.2694], ["Ta", 0.1941, 0.4853, 0.7623], ["Ta", 0.6963, 0.2257, 0.677], ["O", 0.6727, 0.2949, 0.5015], ["Ta", 0.6461, 0.9033, 0.2817], ["O", 0.1508, 0.3392, 0.4357], ["O", 0.9025, 0.7148, 0.6444], ["O", 0.5988, 0.1104, 0.4154], ["Ta", 0.1625, 0.6329, 0.8557], ["Ta", 0.3273, 0.7071, 0.3259], ["O", 0.4268, 0.4241, 0.4169], ["Ta", 0.8508, 0.4019, 0.5442], ["O", 0.2653, 0.3609, 0.5332], ["O", 0.5512, 0.4309, 0.7674], ["O", 0.6033, 0.4609, 0.2825], ["O", 0.6207, 0.0405, 0.5197], ["O", 0.3659, 0.9402, 0.4585], ["O", 0.8326, 0.898, 0.6948], ["O", 0.6736, 0.6452, 0.3694], ["O", 0.8791, 0.3567, 0.69], ["Ta", 0.0618, 0.9913, 0.3928], ["O", 0.9379, 0.9932, 0.4383], ["O", 0.9924, 0.4123, 0.3771], ["O", 0.0392, 0.8437, 0.7365], ["Ta", 0.5646, 0.0724, 0.3443], ["O", 0.292, 0.7462, 0.8964], ["O", 0.6923, 0.1903, 0.7476], ["O", 0.1934, 0.6794, 0.3769], ["Ta", 0.1754, 0.5989, 0.6286], ["O", 0.3162, 0.5653, 0.6009], ["O", 0.7537, 0.7194, 0.7893], ["Ta", 0.6845, 0.6111, 0.5366], ["O", 0.2429, 0.5121, 0.3171], ["O", 0.1322, 0.6968, 0.4742], ["O", 0.1349, 0.9623, 0.2476], ["O", 0.4903, 0.6262, 0.8424], ["Mg", 0.6661, 0.8904, 0.6816], ["O", 0.1534, 0.2784, 0.6202], ["O", 0.4925, 0.2073, 0.6854], ["O", 0.0079, 0.4912, 0.78], ["O", 0.407, 0.2711, 0.5878], ["O", 0.3915, 0.3891, 0.6721], ["Mg", 0.4378, 0.8116, 0.4388], ["Mg", 0.4715, 0.7075, 0.5595], ["Ta", 0.5674, 0.6409, 0.4286], ["O", 0.5619, 0.7734, 0.7385], ["O", 0.2713, 0.7842, 0.2785], ["O", 0.8789, 0.4952, 0.2917], ["Ta", 0.2197, 0.3528, 0.2733], ["Ta", 0.5579, 0.6258, 0.7646], ["Mg", 0.2828, 0.4485, 0.3839], ["O", 0.8506, 0.7207, 0.2872], ["O", 0.0039, 0.5102, 0.5952], ["O", 0.9954, 0.0117, 0.3314], ["Mg", 0.2586, 0.2566, 0.4717], ["Ta", 0.8565, 0.757, 0.7082], ["O", 0.7867, 0.5211, 0.5571], ["O", 0.3901, 0.0447, 0.5438], ["O", 0.2546, 0.7702, 0.5953], ["O", 0.125, 0.8671, 0.3593], ["O", 0.1897, 0.5141, 0.6892], ["O", 0.6991, 0.4064, 0.6597], ["O", 0.2278, 0.6789, 0.7738], ["O", 0.8514, 0.1771, 0.4379], ["O", 0.448, 0.8837, 0.3615], ["O", 0.8779, 0.0843, 0.5705], ["O", 0.3779, 0.762, 0.5128], ["O", 0.7426, 0.2268, 0.3234], ["Ta", 0.3529, 0.4086, 0.5999], ["O", 0.0692, 0.7281, 0.8287], ["Ta", 0.9156, 0.3645, 0.3123], ["O", 0.0295, 0.8421, 0.4449], ["O", 0.2398, 0.0005, 0.6417], ["O", 0.6214, 0.3755, 0.3741], ["O", 0.2274, 0.1482, 0.4052], ["Mg", 0.7789, 0.9933, 0.4159], ["Ta", 0.0637, 0.7164, 0.409], ["O", 0.178, 0.2023, 0.2331], ["Ta", 0.6963, 0.0435, 0.5866], ["Mg", 0.2475, 0.9365, 0.3001], ["O", 0.3078, 0.3192, 0.3281], ["O", 0.1042, 0.6798, 0.6781], ["Ta", 0.7583, 0.5722, 0.325], ["Mg", 0.942, 0.9102, 0.2676], ["O", 0.8092, 0.786, 0.5401], ["Ta", 0.8865, 0.3009, 0.7726], ["O", 0.4221, 0.1159, 0.3355], ["O", 0.1111, 0.854, 0.5476], ["O", 0.885, 0.5902, 0.3873], ["O", 0.6062, 0.8598, 0.6039], ["Mg", 0.097, 0.8222, 0.6236], ["Ta", 0.99, 0.3403, 0.4471], ["Mg", 0.9904, 0.9077, 0.5103], ["O", 0.7859, 0.9216, 0.2422], ["O", 0.0191, 0.505, 0.8982], ["O", 0.0528, 0.2983, 0.762], ["Ta", 0.5221, 0.1159, 0.4839], ["O", 0.2332, 0.5118, 0.8374], ["O", 0.6277, 0.8246, 0.4362], ["O", 0.3575, 0.4835, 0.2308], ["O", 0.1081, 0.1097, 0.5199], ["O", 0.8524, 0.2714, 0.8391], ["O", 0.4436, 0.2166, 0.4482], ["O", 0.6476, 0.6103, 0.6984], ["O", 0.0306, 0.3218, 0.2723], ["Mg", 0.8931, 0.5332, 0.6638], ["O", 0.369, 0.5072, 0.7574], ["Ta", 0.2583, 0.8349, 0.5204], ["O", 0.8756, 0.5906, 0.7379], ["O", 0.7097, 0.9857, 0.3452], ["O", 0.7409, 0.0825, 0.6623], ["H", 0.4096, 0.5757, 0.2446], ["H", 0.5771, 0.4892, 0.2516], ["H", 0.1701, 0.1103, 0.2353], ["H", 0.1467, 0.9342, 0.2136], ["H", 0.5268, 0.7054, 0.8642], ["H", 0.3846, 0.5794, 0.8441], ["H", 0.7865, 0.6717, 0.8102], ["H", 0.9524, 0.4185, 0.8827]]}, "structure_after_r2scan": {"lattice_angstrom": [[11.424, 0.0, 0.0], [-5.712, 9.894, 0.0], [0.0, 0.0, 25.791]], "sites_fractional": [["W", 0.2194, 0.7139, 0.0615], ["Se", 0.8835, 0.3785, 0.9977], ["Se", 0.8856, 0.3798, 0.1269], ["W", 0.3873, 0.0472, 0.0614], ["Se", 0.0523, 0.7124, 0.9966], ["Se", 0.0529, 0.7137, 0.1264], ["W", 0.2181, 0.2142, 0.0603], ["Se", 0.885, 0.8796, 0.9967], ["Se", 0.8866, 0.8802, 0.1257], ["W", 0.3853, 0.5463, 0.0616], ["Se", 0.0505, 0.2136, 0.9961], ["Se", 0.0524, 0.2133, 0.126], ["W", 0.5518, 0.88, 0.0623], ["Se", 0.2187, 0.5465, 0.997], ["Se", 0.2186, 0.5467, 0.1263], ["W", 0.5516, 0.3791, 0.0612], ["Se", 0.2197, 0.0463, 0.9962], ["Se", 0.2207, 0.0493, 0.1243], ["W", 0.7184, 0.7131, 0.0618], ["Se", 0.3859, 0.3809, 0.996], ["Se", 0.3846, 0.3784, 0.1253], ["W", 0.8856, 0.0469, 0.0615], ["Se", 0.5519, 0.7139, 0.9971], ["Se", 0.5514, 0.7123, 0.1268], ["W", 0.718, 0.2129, 0.0623], ["Se", 0.3867, 0.8807, 0.9972], ["Se", 0.3851, 0.8804, 0.1269], ["W", 0.8857, 0.5466, 0.0619], ["Se", 0.5531, 0.2131, 0.9965], ["Se", 0.5517, 0.2137, 0.1267], ["W", 0.0523, 0.8793, 0.061], ["Se", 0.7193, 0.5469, 0.997], ["Se", 0.7177, 0.5459, 0.1263], ["W", 0.0516, 0.3797, 0.0616], ["Se", 0.7179, 0.0465, 0.9972], ["Se", 0.7192, 0.0466, 0.1268], ["O", 0.9927, 0.3259, 0.5249], ["Ta", 0.3907, 0.1078, 0.6156], ["O", 0.8941, 0.4337, 0.4701], ["O", 0.768, 0.2481, 0.5897], ["O", 0.6801, 0.5608, 0.4674], ["O", 0.4755, 0.7072, 0.289], ["Ta", 0.0486, 0.6872, 0.7566], ["O", 0.5282, 0.6242, 0.5064], ["Ta", 0.0521, 0.2084, 0.5573], ["Ta", 0.4284, 0.2754, 0.3809], ["O", 0.536, 0.5326, 0.5926], ["O", 0.5419, 0.0739, 0.6201], ["Ta", 0.5389, 0.3968, 0.6953], ["O", 0.3974, 0.6283, 0.4003], ["Mg", 0.7301, 0.4331, 0.4397], ["O", 0.553, 0.9979, 0.27], ["Ta", 0.1798, 0.4761, 0.7634], ["Ta", 0.6823, 0.2167, 0.6758], ["O", 0.6616, 0.2836, 0.5017], ["Ta", 0.6253, 0.8846, 0.2819], ["O", 0.1404, 0.3273, 0.4368], ["O", 0.8892, 0.7061, 0.6437], ["O", 0.591, 0.0934, 0.4156], ["Ta", 0.1615, 0.6391, 0.8553], ["Ta", 0.3123, 0.6855, 0.3278], ["O", 0.4201, 0.4179, 0.4224], ["Ta", 0.8414, 0.3913, 0.5435], ["O", 0.2551, 0.3517, 0.5332], ["O", 0.5406, 0.4227, 0.7646], ["O", 0.619, 0.4743, 0.2781], ["O", 0.6104, 0.0301, 0.5201], ["O", 0.3541, 0.9282, 0.4578], ["O", 0.819, 0.8901, 0.6952], ["O", 0.6665, 0.6402, 0.3711], ["O", 0.8661, 0.3491, 0.6898], ["Ta", 0.0647, 0.9843, 0.387], ["O", 0.9241, 0.9582, 0.43], ["O", 0.9734, 0.39, 0.3768], ["O", 0.0271, 0.8363, 0.7348], ["Ta", 0.5514, 0.0608, 0.3432], ["O", 0.2918, 0.755, 0.8945], ["O", 0.6802, 0.1796, 0.7464], ["O", 0.1857, 0.6691, 0.3811], ["Ta", 0.1648, 0.5909, 0.629], ["O", 0.3084, 0.5575, 0.6013], ["O", 0.7397, 0.7123, 0.7877], ["Ta", 0.6792, 0.6064, 0.5393], ["O", 0.2265, 0.4912, 0.3222], ["O", 0.1142, 0.6774, 0.4788], ["O", 0.0967, 0.9318, 0.2369], ["O", 0.4822, 0.6204, 0.8417], ["Mg", 0.6525, 0.8822, 0.682], ["O", 0.1415, 0.2688, 0.6195], ["O", 0.4846, 0.2003, 0.6836], ["O", 0.9977, 0.487, 0.7753], ["O", 0.3926, 0.2591, 0.587], ["O", 0.3744, 0.3757, 0.672], ["Mg", 0.4282, 0.8022, 0.4381], ["Mg", 0.4596, 0.7024, 0.5595], ["Ta", 0.5586, 0.6306, 0.4307], ["O", 0.5438, 0.7607, 0.7368], ["O", 0.2357, 0.7329, 0.2766], ["O", 0.8787, 0.4923, 0.2965], ["Ta", 0.2117, 0.3395, 0.2752], ["Ta", 0.543, 0.6156, 0.7637], ["Mg", 0.2777, 0.4366, 0.3871], ["O", 0.8659, 0.7268, 0.2939], ["O", 0.9948, 0.5005, 0.5952], ["O", 0.008, 0.018, 0.3251], ["Mg", 0.2537, 0.2476, 0.4723], ["Ta", 0.8438, 0.7493, 0.7077], ["O", 0.7801, 0.5126, 0.5568], ["O", 0.3794, 0.0345, 0.5427], ["O", 0.2467, 0.7618, 0.5954], ["O", 0.1055, 0.8461, 0.3556], ["O", 0.1806, 0.508, 0.6899], ["O", 0.6891, 0.3995, 0.658], ["O", 0.2171, 0.6741, 0.774], ["O", 0.8466, 0.1548, 0.4415], ["O", 0.4355, 0.8697, 0.3593], ["O", 0.8678, 0.0742, 0.5706], ["O", 0.3648, 0.7513, 0.5118], ["O", 0.7314, 0.2122, 0.3219], ["Ta", 0.3418, 0.4007, 0.5999], ["O", 0.0586, 0.7248, 0.8274], ["Ta", 0.9048, 0.3503, 0.3107], ["O", 0.0688, 0.8611, 0.4462], ["O", 0.2301, 0.9909, 0.6418], ["O", 0.6182, 0.3808, 0.3743], ["O", 0.2224, 0.1448, 0.4044], ["Mg", 0.7694, 0.9745, 0.4143], ["Ta", 0.0596, 0.7084, 0.413], ["O", 0.1872, 0.1901, 0.2386], ["Ta", 0.687, 0.0337, 0.5865], ["Mg", 0.136, 0.8251, 0.2834], ["O", 0.3158, 0.3222, 0.3306], ["O", 0.0925, 0.6724, 0.6774], ["Ta", 0.7587, 0.5716, 0.3277], ["Mg", 0.9225, 0.9059, 0.2638], ["O", 0.8067, 0.781, 0.5404], ["Ta", 0.8725, 0.296, 0.7718], ["O", 0.432, 0.1281, 0.3389], ["O", 0.101, 0.845, 0.549], ["O", 0.8786, 0.5896, 0.3923], ["O", 0.5949, 0.8501, 0.6046], ["Mg", 0.0846, 0.8134, 0.6244], ["Ta", 0.9775, 0.3238, 0.4466], ["Mg", 0.9857, 0.8995, 0.5072], ["O", 0.7597, 0.8993, 0.2405], ["O", 0.0183, 0.512, 0.8981], ["O", 0.0381, 0.2899, 0.7643], ["Ta", 0.5137, 0.1045, 0.4822], ["O", 0.2244, 0.5104, 0.8374], ["O", 0.6144, 0.8142, 0.4379], ["O", 0.3369, 0.4719, 0.2313], ["O", 0.0942, 0.0999, 0.517], ["O", 0.8381, 0.2811, 0.8384], ["O", 0.4376, 0.2085, 0.4484], ["O", 0.6349, 0.6037, 0.6969], ["O", 0.0226, 0.3068, 0.2726], ["Mg", 0.8822, 0.5252, 0.6636], ["O", 0.355, 0.4959, 0.7577], ["Ta", 0.2475, 0.8268, 0.5208], ["O", 0.8619, 0.5844, 0.7374], ["O", 0.7003, 0.9663, 0.344], ["O", 0.7295, 0.0739, 0.662], ["H", 0.3982, 0.5631, 0.245], ["H", 0.6153, 0.5005, 0.2427], ["H", 0.1684, 0.0952, 0.2381], ["H", 0.1156, 0.9275, 0.2006], ["H", 0.5191, 0.699, 0.8639], ["H", 0.3777, 0.574, 0.8444], ["H", 0.7749, 0.6727, 0.8117], ["H", 0.9467, 0.4276, 0.8828]]}, "definitions": "The barrier for holes is the channel's valence edge less the insulator's, and that for electrons is the insulator's conduction edge less the channel's. By our own rule, the glass's valence edge passes over one filled level for every 20 anions, which in oxides usually puts it 0.2 to 0.7 eV under the highest, and with nitrogen can put it further. Its conduction edge passes over up to as many empty levels that are spread over fewer than ten atoms.", "run_times": ["r²SCAN and HSE06 on the channel in our DFT code, 2 runs (3 to 12 atoms): 24 to 45 s each on 16 vCPUs (AMD EPYC, Intel Xeon).", "melt, quench and vibrations of the glass with PET-MAD, 6 runs (104 atoms): 2,149 to 2,491 s each on 4 vCPUs (AMD EPYC).", "r²SCAN relaxation of the glass in our DFT code, 6 runs (104 atoms): 191 to 600 s each on 16 vCPUs (AMD EPYC, Intel Xeon).", "levels of the glass in our DFT code, once with HSE06 and twice with dielectric-dependent PBE0, 6 runs (104 atoms): 211 to 455 s each on 16 vCPUs (AMD EPYC, Intel Xeon).", "melt and quench of the film with PET-MAD, 16 runs (134 atoms): 938 to 2,247 s each on 4 vCPUs (AMD EPYC, Intel Xeon).", "relaxation of the sheet on the film with PET-MAD and D3, 16 runs (170 atoms): 313 to 1,190 s each on 4 vCPUs (AMD EPYC, Intel Xeon).", "r²SCAN+rVV10 relaxation of the stack in our DFT code, 16 runs (170 atoms): 83 to 154 s each on 16 vCPUs (AMD EPYC)."]}